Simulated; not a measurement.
{"formula": "C12H18Cl4N2OZn", "space_group": "P-1", "property": "relaxed structure and formation energy", "method": {"name": "r²SCAN+rVV10", "program": "dft", "known_error": "On molecular and organic crystals with hydrogen in our tests, none with a Hubbard U, it put 14 formation energies 0.1 eV per atom below their measured enthalpies, and made volumes 5% too small, on average. Its competing phases and elements may have used any of our builds. Put on one zero, their energies agreed within 0.13 meV per atom in nine of ten, but about one magnetic run in fifty ended in another state."}, "notes": ["The hull is built from a list of measured and predicted phases of these elements, in the same method. Most of those were relaxed by a learned potential and then loosely by DFT, which in a few left the potential's cell as it was.", "The formation energy leaves out zero-point energy, which matters with so much hydrogen, and in our tests those of compounds rich in N–H bonds lay 0.06 to 0.19 eV per atom below their measured enthalpies.", "The cohesive energy is relative to free atoms, and not to free molecules.", "An organic compound can lie far above the hull and still keep, since its bonds change only over high barriers.", "The groups are judged by their atoms' distances, and leave out bonds to metals.", "A label such as N1 counts that element's sites, in the structure's order.", "The formation energy is relative to N₂ molecules, H₂ molecules, hcp Zn, graphite, O₂ molecules and Cl₂ molecules.", "Our list of phases has no other structure of this formula, so none was compared.", "In a crystal of molecules, the gap in r²SCAN+rVV10 was typically 35 to 45% narrower than by G₀W₀ in our tests."], "structure": {"cell": {"a": 7.467, "b": 9.683, "c": 12.9, "alpha": 94.44, "beta": 106.76, "gamma": 110.72}, "sites": [["N", "2i", 0.1242, 0.4747, 0.1768], ["N", "2i", 0.162, 0.0783, 0.8218], ["H", "2i", 0.0285, 0.5681, 0.8727], ["H", "2i", 0.0087, 0.0088, 0.796], ["H", "2i", 0.1042, 0.4126, 0.3724], ["H", "2i", 0.143, 0.9631, 0.6244], ["H", "2i", 0.2013, 0.5248, 0.1255], ["H", "2i", 0.1612, 0.385, 0.197], ["H", "2i", 0.2, 0.1484, 0.8962], ["H", "2i", 0.1931, 0.5992, 0.5422], ["H", "2i", 0.2364, 0.1057, 0.482], ["H", "2i", 0.2345, 0.0045, 0.8349], ["H", "2i", 0.2449, 0.7726, 0.1967], ["H", "2i", 0.2592, 0.7291, 0.0194], ["H", "2i", 0.2911, 0.3782, 0.8381], ["H", "2i", 0.3074, 0.8697, 0.5387], ["H", "2i", 0.3299, 0.9572, 0.3644], ["H", "2i", 0.3622, 0.6243, 0.992], ["H", "2i", 0.3577, 0.3824, 0.5186], ["H", "2i", 0.3804, 0.5194, 0.6963], ["Zn", "2i", 0.3936, 0.1616, 0.1529], ["C", "2i", 0.1542, 0.5319, 0.3719], ["C", "2i", 0.1709, 0.5832, 0.2763], ["C", "2i", 0.1954, 0.0848, 0.6388], ["C", "2i", 0.2138, 0.1635, 0.7382], ["C", "2i", 0.2033, 0.6366, 0.4663], ["C", "2i", 0.2326, 0.7347, 0.2722], ["C", "2i", 0.2472, 0.1649, 0.5597], ["C", "2i", 0.2666, 0.7894, 0.464], ["C", "2i", 0.2784, 0.319, 0.7599], ["C", "2i", 0.2802, 0.8382, 0.367], ["C", "2i", 0.3145, 0.321, 0.5802], ["C", "2i", 0.3287, 0.3977, 0.6798], ["O", "2i", 0.2408, 0.6233, 0.007], ["Cl", "2i", 0.205, 0.9316, 0.044], ["Cl", "2i", 0.2617, 0.205, 0.2846], ["Cl", "2i", 0.2763, 0.794, 0.7737], ["Cl", "2i", 0.3587, 0.3334, 0.0448]], "relaxed_in": "r²SCAN+rVV10", "before_relaxation": {"source": "a measured one from the Crystallography Open Database", "space_group": "P-1", "cell": {"a": 7.559, "b": 9.841, "c": 13.049, "alpha": 95.56, "beta": 102.98, "gamma": 111.7}, "sites": [["N", "2i", 0.1214, 0.467, 0.1847], ["N", "2i", 0.1665, 0.0743, 0.8312], ["H", "2i", 0.01, 0.588, 0.842], ["H", "2i", 0.043, 0.02, 0.815], ["H", "2i", 0.1235, 0.4293, 0.3806], ["H", "2i", 0.147, 0.9773, 0.6344], ["H", "2i", 0.161, 0.509, 0.135], ["H", "2i", 0.177, 0.4, 0.196], ["H", "2i", 0.203, 0.131, 0.892], ["H", "2i", 0.2128, 0.6054, 0.5353], ["H", "2i", 0.2255, 0.109, 0.5011], ["H", "2i", 0.23, 0.005, 0.835], ["H", "2i", 0.2312, 0.7559, 0.211], ["H", "2i", 0.253, 0.714, 0.021], ["H", "2i", 0.2884, 0.362, 0.834], ["H", "2i", 0.3056, 0.8544, 0.5277], ["H", "2i", 0.3147, 0.9309, 0.3663], ["H", "2i", 0.322, 0.608, 0.998], ["H", "2i", 0.3354, 0.3658, 0.534], ["H", "2i", 0.3642, 0.4925, 0.6995], ["Zn", "2i", 0.3984, 0.1632, 0.1564], ["C", "2i", 0.1637, 0.5302, 0.3782], ["C", "2i", 0.1729, 0.5783, 0.283], ["C", "2i", 0.192, 0.0807, 0.6474], ["C", "2i", 0.2143, 0.1592, 0.7463], ["C", "2i", 0.2156, 0.6353, 0.4701], ["C", "2i", 0.2276, 0.7263, 0.2763], ["C", "2i", 0.2384, 0.1598, 0.5681], ["C", "2i", 0.2716, 0.7844, 0.4656], ["C", "2i", 0.2766, 0.3116, 0.767], ["C", "2i", 0.2775, 0.8303, 0.369], ["C", "2i", 0.3037, 0.3136, 0.5876], ["C", "2i", 0.3217, 0.3892, 0.6866], ["O", "2i", 0.2248, 0.6141, 0.0124], ["Cl", "2i", 0.2125, 0.9331, 0.0534], ["Cl", "2i", 0.2573, 0.2011, 0.2871], ["Cl", "2i", 0.2796, 0.7916, 0.7759], ["Cl", "2i", 0.3706, 0.3313, 0.0512]]}}, "values": {"formation_energy_eV_per_atom": -0.374, "energy_above_hull_meV_per_atom": 114, "cohesive_energy_eV_per_atom": 4.42, "band_gap_eV": 4.62, "gap_is_direct": false, "least_direct_gap_eV": 4.65, "density_g_per_cm3": 1.68, "volume_Å3_per_atom": 10.77, "magnetic_order": "none", "covalent_groups_of_non_metals_per_formula_unit": {"C6H8N": 2, "H2O": 1}, "dimensions_of_bonding": 0, "is_polar": false, "nearest_neighbours_Å": {"H–O": 0.98, "N–H": 1.03, "H–C": 1.08, "C–C": 1.38, "H–Cl": 2.16, "Zn–Cl": 2.24}, "neighbours": {"N1 and N2": "3 H at 1.03 to 1.04 Å and 1 C at 1.47 Å", "H1 and H5": "1 N at 1.04 Å, facing 1 O at 1.86 to 1.90 Å (N–H···O 154 to 157°)", "H2 and H7": "1 N at 1.03 to 1.04 Å, facing 1 Cl at 2.22 Å (N–H···Cl 155 to 164°)", "H3, H4, H8, H9, H11, H13, H14, H15, H17 and H18": "1 C at 1.08 Å", "H6 and H10": "1 N at 1.03 to 1.04 Å, facing 1 Cl at 2.28 to 2.37 Å (N–H···Cl 150 to 167°)", "H12 and H16": "1 O at 0.98 Å, facing 1 Cl at 2.16 to 2.18 Å (O–H···Cl 163 to 170°)", "Zn": "4 Cl at 2.24 to 2.29 Å [ZnCl₄ tetrahedron, angles 104 to 114°]", "C1, C3, C5, C6, C7, C8, C9, C10, C11 and C12": "1 H at 1.08 Å and 2 C at 1.38 to 1.39 Å (C–C–C 119 to 120°)", "C2 and C4": "2 C at 1.38 to 1.39 Å and 1 N at 1.47 Å", "O": "2 H at 0.98 Å (105° apart)", "Cl1 and Cl2": "1 H at 2.16 to 2.22 Å (bonded to another atom) and 1 Zn at 2.25 to 2.28 Å", "Cl3": "1 Zn at 2.24 Å", "Cl4": "2 H at 2.18 and 2.22 Å (bonded to other atoms) and 1 Zn at 2.29 Å"}, "lowest_mixture_of_other_formulas": [{"formula": "NH4Cl", "space_group": "P-43m", "share_of_atoms": 0.316, "formation_energy_eV_per_atom": -0.706, "structure_is_from": "the Materials Project"}, {"formula": "CH4", "space_group": "I-43m", "share_of_atoms": 0.263, "formation_energy_eV_per_atom": -0.258, "structure_is_from": "the Materials Project"}, {"formula": "C", "share_of_atoms": 0.263}, {"formula": "ZnCl2·3H2O", "space_group": "P-1", "share_of_atoms": 0.105, "formation_energy_eV_per_atom": -1.164, "structure_is_from": "the Materials Project"}, {"formula": "ZnCl2", "space_group": "P4_2/nmc", "share_of_atoms": 0.053, "formation_energy_eV_per_atom": -1.424, "structure_is_from": "the Materials Project"}], "energy_above_that_mixture_meV_per_atom": 114}, "measured": ["Measured at 173 K: a = 7.559 Å, b = 9.841 Å, c = 13.049 Å, α = 95.56°, β = 102.98° and γ = 111.70° (Guo et al., Acta Crystallographica E, 2007; COD 2215482). The relaxed volume is 5.0% smaller. In the measured cell, the relaxed fractional coordinates put every atom but H within 0.16 Å of its measured place, and every H within 0.48 Å. A measured place of H is often rough, above all where it was found with X-rays, which hardly see H and put it too near the atom that it is bonded to."], "notes_on_the_results": {"notes": ["DFT reaches this structure both by itself and after a learned potential has taken the relaxation's first steps. No distortion of lower symmetry was looked for, except any that an order of spins or orbitals brings, so the crystal may be unstable against one.", "The strongest bonds, judged by their lengths, form separate C₆H₈N, ZnCl₄ and H₂O groups, and the shortest contact between those is H–O at 1.86 Å. Between atoms other than H it is N–O at 2.84 Å.", "No moments survive from a start with parallel spins.", "The band gap is indirect, from the zone-boundary point k = (0, 0, 0.5) to the zone-boundary point k = (0, 0.5, −0.5). The least direct gap lies at the zone-boundary point k = (0, 0.5, −0.5). Here k is in the reciprocal axes of the conventional cell."]}, "run_times": {"relaxation_and_ground_state": ["The learned potential PET-MAD, first guess at the structure, which DFT may not use (76 atoms): 62 s on 4 vCPUs (AMD EPYC).", "r²SCAN+rVV10 single point, 2 runs (76 atoms, 12 k-points, spin-polarised): 14 to 15 s each on 16 vCPUs (AMD EPYC).", "r²SCAN+rVV10 relaxation, 4 runs (76 atoms): from 8 s (12 k-points, 2 steps) to 66 s (60 k-points, 2 steps) on 16 vCPUs, summing to 2.5 min.", "r²SCAN+rVV10 single point with band energies, 3 runs (76 atoms, 12 k-points): from 10 s (bands at 15 k-points) to 36 s (bands at 70 k-points) on 16 vCPUs (AMD EPYC), summing to 67 s.", "Together these used 69 vCPU-minutes."]}}